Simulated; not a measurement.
{"formula": "Y4PdAl", "space_group": "C2/c", "property": "electric field gradients and quadrupole couplings", "method": {"name": "r²SCAN", "program": "our DFT code", "known_error": "In our tests on 74 crystals, none a known magnet or with a U, 83 quadrupole couplings lay typically 10% from the measured ones, but small ones can be far off, and in four salts with nearly degenerate d orbitals Fe's Mössbauer splittings were mostly 1.6 to 3 times too large."}, "notes": ["The gradients are for atoms at rest. Vzz is the tensor's principal value of largest size. A coupling is the size of eQVzz/h, for the isotope's tabulated quadrupole moment Q (Stone, IAEA, INDC(NDS)-0833, 2021). A site's number counts its element's sites in the structure's order.", "The gradient at Pd is what is left of large parts that cancel. In our repeats of gradients over 0.3 × 10²¹ V/m² that passed our other checks, our DFT code's and VASP's sizes differed by over a quarter at 3 of 36 sites of Pd and 12 of 55 of Pt.", "The gradients are those of the magnetic state, whose order, uneven filling of the orbitals or slight distortion can give a site a gradient or an asymmetry that the structure's symmetry forbids. Where it makes a site's atoms differ, the largest is given. An NQR line leaves out the hyperfine field of that order, which would split it."], "caution": "Some of these results are doubtful; see the notes after them.", "structure": {"cell": {"a": 8.935, "b": 13.745, "c": 6.152, "beta": 119.31}, "sites": [["Y", "8f", 0.1224, 0.185, 0.0885], ["Y", "8f", 0.2096, 0.4324, 0.3062], ["Pd", "4e", 0, 0.0029, 0.25], ["Al", "4e", 0, 0.6274, 0.25]], "relaxed_in": "r²SCAN", "starting_structure": "a calculated one from the Alexandria database"}, "values": {"sites": {"Y1": {"Vzz_1e21_V_per_m2": -4.15, "asymmetry": 0.7}, "Y2": {"Vzz_1e21_V_per_m2": 4.49, "asymmetry": 0.96}, "Pd": {"Vzz_1e21_V_per_m2": 12.5, "asymmetry": 0.54, "isotope": "105Pd", "quadrupole_coupling_size_MHz": 200, "highest_NQR_line_MHz": 57.2}, "Al": {"Vzz_1e21_V_per_m2": 2.53, "asymmetry": 0.29, "Vzz_axis": "at 57° to its shortest bond (to Y)", "isotope": "27Al", "quadrupole_coupling_size_MHz": 8.98, "highest_NQR_line_MHz": 2.65}}}, "ground_state": {"method": "r²SCAN", "program": "our DFT code", "energy_above_hull_meV_per_atom": 109, "magnetic_order": "ferromagnetic", "kind_of_order_is_decided_in_this_method": false}, "notes_on_the_results": {"notes": ["By Löwdin's projections, Al's p orbital along the axis of Vzz holds 0.85 electrons, and the two across it 0.94 each on average. These counts move charge from anions to cations, so they compare only between sites with like neighbours, and to about 0.03 electron. In our tests an imbalance of under 0.2 electron followed the gradient poorly.", "At Y1, Y2 and Pd, a coarser mesh of k-points may change the gradient by up to a quarter, or by 0.04 × 10²¹ V/m² where it is small.", "Where the asymmetry is near 1, Vzz's sign and axis say little.", "The remaining notes are on the crystal's structure and ground state.", "The crystal lies 109 meV per atom above another structure of this formula, one built by analogy with a form of Y₄PdAg, in space group F-43m.", "The magnetic order is undecided, since the lowest states are too close to rank with confidence. DFT often gives a metal weak moments that the real one lacks, so this one's may not be real."]}, "run_times": {"this_property": ["Our DFT code, r²SCAN single point with electric field gradients, 2 runs (12 atoms, spin-polarised): 79 s (288 k-points) and 4.9 min (576 k-points) on 16 vCPUs (Intel Xeon).", "Our DFT code, r²SCAN single point (12 atoms, 288 k-points, spin-polarised): 53 s on 16 vCPUs (AMD EPYC).", "Together these used 1.9 vCPU-hours."]}}